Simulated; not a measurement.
{"formula": "Co3FeN4", "space_group": "I-42m", "property": "orbital make-up of the electronic states", "method": {"name": "r²SCAN, with Löwdin's projections of the states", "program": "our DFT code", "known_error": "In our tests on 61 crystals, our DFT code and VASP agreed within 0.05 eV on a centre and 1 point on a share nine times in ten, but another choice of orbitals often changes a share by 10 to 60% of itself, and typically moves a centre by 0.1 eV, or by 0.3 for an early metal's d and 0.7 for a metal's p."}, "notes": ["Our DFT code projects the states on free atoms' orbitals, made orthogonal by Löwdin's method, and our own script averages over energy, so counts and shares are approximate.", "A shell's centre is the mean energy of the middle 80% of its filled states, over all its element's atoms, and its marks are the means around their 10% and 90% points. Its count includes its share of the bonds, so a formally empty shell has one too.", "What a shell has below the lowest energy that is counted, as in the 2s bands of N, O and F, is left out, so its count can be short.", "Energies are from the Fermi level, and states are counted down to −12 eV. A shell may have gaps between its marks, so its centre is a mean and needn't be a level. Weight in a distant band can pull a mark far out, and the centre too.", "Densities of states are of both spins, and are converged to about 5%, except beside narrow peaks and in dips. Those at the Fermi level are averaged over about 0.1 eV, so beside a steep edge they take in its tail.", "The rest of the states lies in shells that aren't named, such as most elements' outer s, or in no orbital, as between the atoms. Most metals' empty p shells aren't projected on, so their neighbours' counts and shares take in part of that weight.", "The remaining notes are on the crystal's structure and ground state.", "r²SCAN can give a metal moments that are too large, or that the real one lacks, and can choose the wrong order.", "r²SCAN puts the magnetic metals Cr, Fe and Co too low in energy beside many of their compounds, so this crystal's energy above the hull may be too high."], "caution": "The crystal's structure or ground state is in some doubt; see the notes after the results.", "structure": {"cell": {"a": 4.225, "c": 8.534}, "sites": [["Co", "2a", 0, 0, 0], ["Co", "4d", 0, 0.5, 0.25], ["Fe", "2b", 0, 0, 0.5], ["N", "8i", 0.2443, 0.2443, 0.3787]], "relaxed_in": "r²SCAN", "starting_structure": "a calculated one from the Alexandria database"}, "values": {"filled_shells": {"Co 3d": {"electrons_per_atom": 7.4, "centre_eV": -2.86, "lower_mark_eV": -6.3, "upper_mark_eV": -0.9}, "Fe 3d": {"electrons_per_atom": 6.4, "centre_eV": -3.04, "lower_mark_eV": -6.6, "upper_mark_eV": -0.8}, "N 2p": {"electrons_per_atom": 4.1, "centre_eV": -5.83, "lower_mark_eV": -7.3, "upper_mark_eV": -2.7}}, "states_at_the_fermi_level_per_eV_per_atom": 0.48, "mean_states_per_eV_per_atom_in_ranges_from_the_fermi_level": {"−1.5 to 0 eV": 0.65, "−0.3 to 0 eV": 0.41, "0 to 0.3 eV": 0.6, "0 to 1.5 eV": 0.72}, "shares_at_the_fermi_level_percent": {"Co 3d": 50, "N 2p": 24, "Fe 3d": 19, "the rest": 7}, "states_at_the_fermi_level_per_eV_per_atom_of_its_element": {"Co 3d": 0.64, "Fe 3d": 0.72, "N 2p": 0.23}}, "ground_state": {"method": "r²SCAN", "program": "our DFT code", "energy_above_hull_meV_per_atom": 129, "magnetic_order": "ferrimagnetic", "kind_of_order_is_decided_in_this_method": false}, "notes_on_the_results": {"notes": ["Within 1.5 eV of the Fermi level the density of states, per eV and atom and averaged over about 0.1 eV, is highest (1.05) at the lower end of that range. Within 1.5 eV of the Fermi level it is lowest (0.40) at −0.15 eV.", "The remaining notes are on the crystal's structure and ground state.", "The magnetic order is undecided, since the lowest states are too close to rank with confidence."]}, "run_times": {"this_property": ["Our DFT code, r²SCAN single point with density of states (8 atoms, 9×9×9 k-mesh, 17×17×17 k-mesh for the density of states, spin-polarised): 90 s on 16 vCPUs (Intel Xeon)."]}}